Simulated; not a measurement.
{"title": "A matched pair for the selective deposition of La₂O₃: LaCp₃, with no inhibitor, on W(110) and on HfO₂", "precursor": "LaCp₃ [tris(cyclopentadienyl)lanthanum]", "series": ["Selective deposition: each precursor, with no inhibitor, on two surfaces. The first is bare W(110), and the second is amorphous HfO₂ with 6.7 OH per nm²"], "method": "Plane-wave PAW DFT, on periodic slabs. Learned potentials quenched any glass and proposed the poses and paths, and r²SCAN+rVV10 refined the lowest, so it gives the structures, bond lengths and charges. The other functionals' energies are single points on those structures, with hybrids only where the slab has a gap. A lower pose or path may exist, and only a few sorts of first reaction were searched.", "known_errors": "Such calculations failed our test of whether they predict a measured selectivity. A kinetic rule, which we fixed beforehand, turned their energies into a call of growth on one surface, on the other, or with no selectivity. It was right for 22 of 50 published cases (44%), where always saying “no selectivity” is right for 25. Of the 25 selective cases it got 6 and had 3 backwards, and it called 9 of the other 25 selective. Where all the functionals agreed it was right for 19 of 38. On 24 further cases it got 11, as does that same guess. This tests the slabs, the energies and that rule together, and says nothing of any one energy's accuracy. The simpler comparisons of rates that are given here weren't tested themselves, and neither they nor the methods' agreement should be read as a forecast of whether or where a film grows. Each surface is one small, ideal patch, which is taken to stay as it is. A rate is that of the most reactive site that was found, however scarce, so a face with few such sites can seem as reactive as one with many. Steps, grain boundaries, dirt, later reactions, the precursor's decomposition in the gas and the growth of nuclei are left out, so a ratio of first steps' rates isn't a film's selectivity. This method's transition states missed our check against measurements: r²SCAN+rVV10 put 18 of 19, mostly of small molecules on silicon and metals, lower against the gas than experiments do, and was off by 0.38 eV on average (76% of their mean size, or 3.7 decades in a rate at 250 °C), and rev-vdW-DF2 by 0.30 eV (59%). A second check judged r²SCAN+rVV10's mean errors by pass marks that we fixed beforehand. Its measurements are mostly of small molecules, and its desorptions mostly of weakly bound ones, near 200 K. The 55 free-energy barriers to desorption from metals were 22% off, mostly too high, which passes, but is no better than guessing one value for all (rev-vdW-DF2 was 30% off, mostly too low, and misses). Without Au and Ag r²SCAN+rVV10's error is 32%, which would miss. The 31 on bare oxides and graphite were 18% off, which passes (rev-vdW-DF2 was 29% off, and misses). The 20 prefactors of desorption were 1.5 decades off, mostly too high, which only just passes, but is no better than guessing one value for all. The 16 free-energy barriers to a first reaction on metals were 26% off, mostly too low, which misses (rev-vdW-DF2 was 26% off, mostly too low, and misses). The 14 free-energy barriers to a layer's decomposition on metals were 51% off, mostly too high, which misses, and is no better than guessing one value for all (rev-vdW-DF2 was 50% off, and misses). The worst was four times too high, in a perfect layer that left its fragments no free site, and 3 more layers gave no value. The 10 chances that a precursor reacts at a collision were 4.2 decades off, too high in 8, which misses, and is no better than guessing one value for all (rev-vdW-DF2 was 4.0 decades off, too high in 8, and misses). About half of those references are our estimates from the dose that saturates a face, whereas the calculation is for its best site. The 12 chances that H₂ or CH₄ reacts at a collision with a metal were 1.6 decades off, too high in 12, which passes (rev-vdW-DF2 was 1.0 decades off, too high in 10, and passes). The 43 full layers' densities were 27% off, which misses. On metals the outcome was right for 42 of 43 molecules that react on heating, and 18 of 27 that leave whole, which misses. Another 5 of its slowest cases hadn't ended. No rate was checked for a precursor of Mo, Ru or Hf, on a native oxide, or for any precursor on a layer.", "definitions": "Energies are electronic ones, in eV, with no zero-point term. A binding energy, a top and a reaction energy count from the surface and the molecule apart, and are negative where they lie lower. A reaction's top is its highest saddle, or what stands in for one, and its products may lie higher still. Its barrier is that top above the whole molecule's bound state, as it's given. No barrier was searched between that state and the gas or a path's start, so the desorption barrier is taken as the binding's size. A reaction's values are those of the site where its path was followed, and its product may lie lower at another. A table of the fastest reaction's rates takes each method's own fastest at each temperature. A star marks what is bound to the surface, and ·H a molecule or ligand that has taken up a hydrogen.", "rates": {"about": "Rates are by transition-state theory, from each named method's energies on r²SCAN+rVV10's structures, with a value for each temperature. The spread is the range of the methods' logarithms. rev-vdW-DF2 and optB88-vdW are close kin, so their agreement shows little. Gases are ideal, with their translation, rigid rotation, symmetry number and spin. Calculated vibrations are r²SCAN+rVV10's harmonic ones, of the whole molecule and of the surface's light atoms that it engages. A small imaginary one counts as real, and any under 50 cm⁻¹ is raised to that. Estimated vibrations come from a rule of ours, which turns a gas's rigid motions into soft vibrations and is fitted to calculated ones, so their prefactors are only typical ones. On 919 calculated states, most of them outside that fit, it misses the free energy's thermal part by 12% on average (about 13-fold in a rate at 280 °C), and by far more with bulky ligands, so it's shifted to match a like calculated state where there is one. Every site is taken to cover 0.2 nm², to match the calculated one, to ignore its neighbours and to trap each molecule that strikes it while it's empty. Desorption follows from that by detailed balance. “At once” marks a constant over kT/h, about 10¹³ s⁻¹, where this theory fails and no spread is given. A reaction's rate is how fast an unreacted site is converted for good, if that were its only reaction. A product can fall back until its by-product leaves, or until a further step uses it up, which is assumed to take a second. Only the time that a site spends unreacted is counted, so a rate can exceed that step's. An H atom that splits off an arriving molecule on a metal is assumed not to return. The rate includes the wait for a molecule, so it can't exceed the collisions, and methods that all reach that limit may still differ on the barrier. Tunnelling, other conformers and a weakly bound molecule's free gliding are left out, so the spread isn't the whole error. These are single steps on an ideal face, and not rates of growth.", "celsius": [150, 250, 350], "pressures_Pa": {"precursor": 10}}, "surfaces": {"W(110)": {"is": "bare W(110)", "work_function_eV": {"r²SCAN+rVV10": 4.99}}, "HfO₂": {"is": "amorphous HfO₂ with 6.7 OH per nm²", "note": "This is one patch of 1.2 nm² of one glass, whose sites differ from each other and from other patches'.", "slab's_band_edges_from_the_vacuum_eV": {"r²SCAN+rVV10": {"highest_filled": -5.69, "lowest_empty": -1.4}, "HSE06-D3(BJ)": {"highest_filled": -6.39, "lowest_empty": -1.07}}}}, "precursor_on_the_clean_surfaces": {"W(110)": {"cell": "1.13 nm², 64 atoms before the gas, 3×3 k-points and 510 eV", "doubts": ["Some of these results are doubtful; see the notes after them."], "whole_molecule": {"held_by": "3 bonds between its La and the face's W and 10 bonds between its C and the face's W", "shortest_distances_Å": {"its La to the face's W": 3.01, "its C to the face's W": 2.13}, "its_most_stretched_bond": "La–C, by 88%", "bader_charge_of_the_bound_molecule_e": -1.01, "binding_energy_eV": {"r²SCAN+rVV10": -3.66, "rev-vdW-DF2": -3.13, "optB88-vdW": -2.92, "spread": "0.74 eV (20%)"}, "vibrations": "calculated", "desorption": {"log10_prefactor_per_second_at_250_C": 19.5, "log10_rate_constant_per_second": {"r²SCAN+rVV10": [-24.9, -16.4, -10.6], "rev-vdW-DF2": [-18.5, -11.2, -6.3], "optB88-vdW": [-16.0, -9.2, -4.6], "spread": [8.9, 7.2, 6.0]}}}, "fastest_reaction_by_r²SCAN+rVV10_at_250_C": {"equation": "LaCp₃ → C₁₅H₁₄La* + H*, by C–H scission", "doubts": ["Some of these results are doubtful; see the notes after them."], "sort": "scission of one of its C–H bonds", "lengths_at_its_top_Å": {"C–H, parting": 1.45}, "bader_charge_of_the_gas's_atoms_at_its_end_e": -1.9, "barrier_eV": {"r²SCAN+rVV10": 0.17, "rev-vdW-DF2": 0.17, "optB88-vdW": 0.22, "spread": "0.05 eV (29%)"}, "top_eV": {"r²SCAN+rVV10": -3.49, "rev-vdW-DF2": -2.95, "optB88-vdW": -2.7, "spread": "0.79 eV (23%)"}, "reaction_energy_eV": {"r²SCAN+rVV10": -4.76, "rev-vdW-DF2": -4.09, "optB88-vdW": -3.82, "spread": "0.94 eV (20%)"}, "vibrations": "calculated", "log10_prefactor_per_second_at_250_C": 13.0, "notes_on_the_results": {"doubts": ["On its path the molecule comes near its periodic image, so the values include that contact.", "Its reaction energy is that of a lower form of the product, to which no way was calculated."]}}, "log10_rate_of_the_fastest_reaction_per_site_per_second": {"r²SCAN+rVV10": [4.1, 4.1, 4.1], "rev-vdW-DF2": [4.1, 4.1, 4.1], "optB88-vdW": [4.1, 4.1, 4.1], "spread": [0.0, 0.0, 0.0]}, "other_reactions": [{"equation": "LaCp₃ → La(C₅H₅)₂* + C₅H₅*", "doubts": ["Some of these results are doubtful; see the notes after them."], "r²SCAN+rVV10": {"reaction_energy_eV": -3.59}, "notes_on_the_results": {"doubts": ["No path was found.", "On its path the molecule comes near its periodic image, so the values include that contact."]}}], "notes_on_the_results": {"doubts": ["The bound molecule comes within 2.4 Å of its periodic image, so its energy includes that contact.", "The bound molecule has a bond far longer than in the gas (La–C, by 88%), so it's only loosely called whole. Its binding, and the barriers that count from it, are those of a molecule that has already opened or partly come apart."]}}, "HfO₂": {"cell": "1.19 nm², 105 atoms before the gas, 1×1 k-points and 540 eV", "whole_molecule": {"held_by": "1 bond between its La and the face's O", "shortest_distances_Å": {"its La to the face's O": 2.62}, "its_most_stretched_bond": "La–C, by 4%", "bader_charge_of_the_bound_molecule_e": -0.03, "binding_energy_eV": {"r²SCAN+rVV10": -1.62, "rev-vdW-DF2": -1.31, "optB88-vdW": -1.67, "HSE06-D3(BJ)": -1.85, "ωB97M-V": -1.75, "spread": "0.54 eV (33%)"}, "vibrations": "calculated", "desorption": {"log10_prefactor_per_second_at_250_C": 18.6, "log10_rate_constant_per_second": {"r²SCAN+rVV10": [0.6, 4.0, 6.4], "rev-vdW-DF2": [4.3, 7.0, 8.9], "optB88-vdW": [0.0, 3.6, 6.0], "HSE06-D3(BJ)": [-2.1, 1.9, 4.6], "ωB97M-V": [-0.9, 2.8, 5.4], "spread": [6.4, 5.1, 4.3]}}}, "fastest_reaction_by_r²SCAN+rVV10_at_250_C": {"equation": "O–H* + LaCp₃ → O–La(C₅H₅)₂* + CpH", "sort": "exchange of its C₅H₅ with the face's O–H", "lengths_at_its_top_Å": {"O–H, parting": 1.28, "H–C, forming": 1.39, "La–O, forming": 2.71}, "barrier_eV": {"r²SCAN+rVV10": 0.49, "rev-vdW-DF2": 0.44, "optB88-vdW": 0.36, "HSE06-D3(BJ)": 0.51, "ωB97M-V": 0.62, "spread": "0.26 eV (53%)"}, "top_eV": {"r²SCAN+rVV10": -1.13, "rev-vdW-DF2": -0.87, "optB88-vdW": -1.31, "HSE06-D3(BJ)": -1.34, "ωB97M-V": -1.13, "spread": "0.47 eV (42%)"}, "reaction_energy_with_the_by_product_in_the_gas_eV": {"r²SCAN+rVV10": -1.22, "rev-vdW-DF2": -1.11, "optB88-vdW": -1.42, "HSE06-D3(BJ)": -1.51, "ωB97M-V": -1.38, "spread": "0.40 eV (33%)"}, "desorption_barrier_of_the_by_product_eV": {"r²SCAN+rVV10": 0.53, "rev-vdW-DF2": 0.43, "optB88-vdW": 0.57, "HSE06-D3(BJ)": 0.53, "ωB97M-V": 0.56, "spread": "0.14 eV (26%)"}, "vibrations": "calculated", "log10_prefactor_per_second_at_250_C": 12.6}, "log10_rate_of_the_fastest_reaction_per_site_per_second": {"r²SCAN+rVV10": [4.1, 4.1, 4.1], "rev-vdW-DF2": [4.1, 4.1, 4.0], "optB88-vdW": [4.1, 4.1, 4.1], "HSE06-D3(BJ)": [4.1, 4.1, 4.1], "ωB97M-V": [4.1, 4.1, 4.1], "spread": [0.0, 0.0, 0.1]}, "other_reactions": [{"equation": "LaCp₃ → La(C₅H₅)₂* + C₅H₅*", "doubts": ["Some of these results are doubtful; see the notes after them."], "r²SCAN+rVV10": {"top_eV": -0.9, "reaction_energy_eV": -1.4}, "notes_on_the_results": {"doubts": ["At 250 °C its product mostly falls back.", "Its reaction energy is that of a lower form of the product, to which no way was calculated."]}}]}}, "comparison": {"about": "These are calculated steps on ideal slabs, and no forecast of whether or where a film grows, even where the methods agree. A rule that we built on such steps called 22 of 50 published cases of selective deposition rightly (44%), where always saying “no selectivity” gets 25. What follows comes from the same states as the rates above. The precursor's uptake is how often an empty site gains it for at least a second. Where the bound molecule stays that long, every collision is assumed to count, less any that a calculated saddle before that state turns back. Otherwise it's the collisions times the chance of its likeliest reaction that leaves its central atom there. It has a range where a product can fall back or carry that atom off, or where the whole molecule, if it ignored its neighbours, would fill most sites but leaves within a second, as the further step that uses that state up takes a second or no time. Where r²SCAN+rVV10 has a by-product leave within that second, its calculated exit is the further step, and gives no range.", "log10_of_the_precursor's_uptake_on_W(110)_over_that_on_HfO₂": {"r²SCAN+rVV10": [0.0, 0.0, 0.0], "rev-vdW-DF2": [0.0, 0.0, 0.0], "optB88-vdW": [0.0, 0.0, 0.0], "spread": [0.0, 0.0, 0.0]}, "at_250_C": "By r²SCAN+rVV10, on W(110) the precursor binds by 3.7 eV and stays, and is assumed to be taken up at every collision, which is an upper limit, as any barrier on its way in is left out. On W(110) its bound state already has a bond far longer than in the gas, and so is partly reacted. On HfO₂ the precursor is taken up by reacting (O–H* + LaCp₃ → O–La(C₅H₅)₂* + CpH), at about 10^4 s⁻¹. Its calculated uptake is within tenfold on the two by all 3 methods. It's over 1 s⁻¹ on both by all 3 methods."}, "run_times": {"about": "Measured hours of all the calculations that this pair draws on, most of which other records share. A card is a GPU.", "programs": ["dft", "dft", "PET-MAD-S 1.6.0", "simple-dftd3 1.7"], "r²SCAN+rVV10": {"core_hours": 717.16}, "rev-vdW-DF2": {"core_hours": 22.14}, "optB88-vdW": {"core_hours": 43.06}, "HSE06-D3(BJ)": {"core_hours": 43.87, "card_hours": 0.01}, "ωB97M-V": {"core_hours": 134.54, "card_hours": 0.01}, "searches, and other runs": {"core_hours": 147.81, "card_hours": 0.09}}}